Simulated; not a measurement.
{"formula": "CsCdCrCl6", "space_group": "P312", "property": "effective masses", "method": {"name": "r²SCAN+U+rVV10 without spin–orbit coupling or phonons, as the bare bands' conductivity masses, averaged over each edge's carriers at 300 K", "program": "The DFT code and BoltzTraP2 26.3.1"}, "notes": ["A carrier's mass is the harmonic mean over directions.", "The distance to the next band is the least at one k-point, among the states within 0.1 eV of the edge.", "The masses are averaged over magnetic domains.", "The moments are held in their order, which a real crystal may have lost at 300 K. Another order, even of nearly the same energy, can halve or double a heavy mass.", "Values are capped at 50 mₑ. A heavier mass is only rough, and the interpolation's noise can make it far too light.", "These masses can depend strongly on the U, and with the same U two codes differed by a quarter in one of our tests. Real carriers in such a crystal may hop as small polarons, which are left out.", "The remaining notes are on the crystal's structure and ground state.", "In our tests on five chlorides and bromides, the gap in r²SCAN with a U was up to 1.5 eV too narrow.", "r²SCAN+U+rVV10 can choose the wrong magnetic order, or give one to a crystal that really has none."], "caution": "Some of these results are doubtful; see the notes after them.", "values": {"electron_mass_mₑ": 37, "electron_masses_by_direction_mₑ": {"in the ab plane": 39, "along c": 35}, "electron_density_of_states_mass_mₑ": 16, "effective_density_of_conduction_states_at_300_K_per_cm3": 1.5e+21, "distance_to_the_next_conduction_band_of_its_spin_eV": 0.0, "hole_mass_mₑ": 17, "hole_masses_by_direction_mₑ": {"in the ab plane": 12, "along c": "over 50"}, "hole_density_of_states_mass_mₑ": 15, "effective_density_of_valence_states_at_300_K_per_cm3": 1.5e+21, "distance_to_the_next_valence_band_of_its_spin_eV": 0.01}, "structure": {"cell": {"a": 6.476, "c": 7.707}, "sites": [["Cs", "1a", 0, 0, 0], ["Cd", "1d", "1/3", "2/3", 0.5], ["Cr", "1f", "2/3", "1/3", 0.5], ["Cl", "6l", 0.3796, 0.0301, 0.3197]], "relaxed_in": "r²SCAN+U+rVV10 (U = 1 eV on Cr)", "starting_structure": "a calculated one from the Alexandria database"}, "ground_state": {"method": "r²SCAN+U+rVV10", "program": "dft", "energy_above_hull_meV_per_atom": 47, "magnetic_order": "antiferromagnetic"}, "notes_on_the_results": {"notes": ["Holes: 11.9 mₑ in the ab plane and 140 along c, with a harmonic mean of 17.2. Their density-of-states mass, with all bands and valleys, is 15.1 mₑ. At the edge's own wavevector, the next band of its spin lies 0.07 eV lower. Among the states within 0.1 eV of the edge, that vertical distance falls to about 0.01 eV.", "The magnetic cell is twice as large as the crystal's primitive cell. That folds the bands, so the next band can be the same one, brought from another wavevector.", "A check of the slopes at some points suggests that the interpolation makes the holes about 8% too heavy."], "on_the_method": {"known_error": "We have no test on magnets or on bands as narrow as its electrons' and holes', whose masses depend strongly on the functional and the U, and whose real carriers often hop as small polarons."}}, "run_times": {"this_property": ["r²SCAN+U+rVV10 single point with band energies, 5 runs (18 atoms, 96 k-points, spin-polarised): from 36 s (bands at 2 k-points) to 7.3 min (bands at 320 k-points) on 16 vCPUs, summing to 13 min.", "BoltzTraP2, band interpolation and Boltzmann transport (18 atoms, 22 bands, 196 irreducible k-points): 7 s on 4 vCPUs (AMD EPYC).", "Together these used 3.5 vCPU-hours."]}}